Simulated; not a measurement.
{"formula": "AlBO3", "space_group": "Pnma", "property": "relaxed structure and formation energy", "method": {"name": "r²SCAN", "program": "dft", "known_error": "On oxides and halides in our tests, it missed measured formation enthalpies by 0.07 eV per atom and volumes by 1% on average. Its competing phases and elements may have used any of our builds. Put on one zero, their energies agreed within 0.13 meV per atom in nine of ten, but about one magnetic run in fifty ended in another state."}, "notes": ["A learned potential took the relaxation's first steps, and DFT finished it. No distortion of lower symmetry was looked for, except any that an order of spins or orbitals brings, so the crystal may be unstable against one.", "The hull is built from a list of measured and predicted phases of these elements, in the same method. Most of those were relaxed by a learned potential and then loosely by DFT, which in a few left the potential's cell as it was.", "A label such as O1 counts that element's sites, in the structure's order.", "The formation energy is relative to fcc Al, α-rhombohedral B and O₂ molecules.", "The gap in r²SCAN is typically 20 to 30% too narrow, by our tests."], "values": {"formation_energy_eV_per_atom": -2.908, "energy_above_hull_meV_per_atom": 49, "cohesive_energy_eV_per_atom": 6.57, "band_gap_eV": 6.48, "gap_is_direct": false, "least_direct_gap_eV": 6.57, "density_g_per_cm3": 3.49, "volume_Å3_per_atom": 8.16, "magnetic_order": "none", "dimensions_of_bonding": 3, "is_polar": false, "nearest_neighbours_Å": {"B–O": 1.37, "Al–O": 1.89}, "neighbours": {"Al": "6 O (2 at 1.89, 2 at 1.90 and 2 at 1.99 Å) [AlO₆ octahedron, angles 85 to 95°]", "B": "3 O (1 at 1.37 and 2 at 1.38 Å)", "O1": "1 B at 1.37 Å and 2 Al at 1.99 Å", "O2": "1 B at 1.38 Å and 2 Al at 1.89 and 1.90 Å"}, "shortest_distances_of_other_pairs_Å": {"Al–Al": 3.42}, "lowest_mixture_of_other_formulas": [{"formula": "Al4B6O15", "space_group": "R3", "share_of_atoms": 0.625, "formation_energy_eV_per_atom": -2.88, "structure_is_from": "the Materials Project"}, {"formula": "Al8O5(BO4)(BO3)3", "space_group": "C2/m", "share_of_atoms": 0.375, "formation_energy_eV_per_atom": -3.087}], "energy_above_that_mixture_meV_per_atom": 49}, "measured": ["Measured on AlBO3 (R-3c): volume 7.91 Å³/atom (diffraction)."], "structure": {"cell": {"a": 5.346, "b": 7.161, "c": 4.266}, "sites": [["Al", "4a", 0, 0, 0], ["B", "4c", 0.1298, 0.25, 0.4984], ["O", "4c", 0.0342, 0.25, 0.2006], ["O", "8d", 0.1885, 0.0868, 0.6552]], "relaxed_in": "r²SCAN", "before_relaxation": {"source": "a calculated one from the Alexandria database", "space_group": "Pnma", "cell": {"a": 5.401, "b": 7.236, "c": 4.3}, "sites": [["Al", "4a", 0, 0, 0], ["B", "4c", 0.1311, 0.25, 0.4978], ["O", "4c", 0.0344, 0.25, 0.2012], ["O", "8d", 0.1889, 0.087, 0.6546]]}}, "notes_on_the_results": {"notes": ["Through its 6 O, Al shares corners with 6 Al (Al–O–Al 128 to 129°) and 6 B. Through its 3 O, B shares corners with 6 Al.", "Another structure of this formula, a measured one (COD 9011183) in space group R-3c, lies 48 meV per atom below the crystal. That structure has a formation energy of −2.956 eV per atom and 7.9 Å³ per atom, and is listed with 10 atoms in its primitive cell. On its own mesh of k-points, that structure's gap is 6.9 eV in r²SCAN.", "No moments survive from a start with parallel spins.", "The band gap is indirect, from a point near k = (0, 0, 0.12) to a point near k = (0, 0, 0.43). The least direct gap lies at a point near k = (0, 0, 0.39). Here k is in the reciprocal axes of the conventional cell."]}, "run_times": {"relaxation_and_ground_state": ["The learned potential PET-MAD, first guess at the structure, which DFT may not use (20 atoms): 17 s on 4 vCPUs (AMD EPYC).", "r²SCAN single point, 2 runs (20 atoms): 12 s (72 k-points, spin-polarised) and 16 s (240 k-points) on 4 vCPUs (AMD EPYC).", "r²SCAN relaxation (20 atoms, 72 k-points, 5 steps): 6 s on 16 vCPUs (AMD EPYC).", "r²SCAN single point with band energies (20 atoms, 72 k-points, bands at 90 k-points): 7 s on 16 vCPUs (AMD EPYC).", "r²SCAN single point with band energies (20 atoms, 72 k-points, bands at 17 k-points): 12 s on 4 vCPUs (AMD EPYC).", "Together these used 7.3 vCPU-minutes."]}}